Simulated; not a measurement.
{"formula": "LaMoO4", "space_group": "I4_1/a", "property": "relaxed structure and formation energy", "method": {"name": "r²SCAN+U (U = 2.7 eV on Mo)", "program": "dft", "known_error": "On oxides and halides with a U in our tests, it missed measured formation enthalpies by 0.03 eV per atom and volumes by 1% on average. Its competing phases and elements may have used one too. Put on one zero, their energies agreed within 0.13 meV per atom in nine of ten, but about one magnetic run in fifty ended in another state."}, "notes": ["A learned potential took the relaxation's first steps, and DFT finished it. No distortion of lower symmetry was looked for, except any that an order of spins or orbitals brings, so the crystal may be unstable against one.", "The hull is built from a list of measured and predicted phases of these elements, in the same method. Most of those were relaxed by a learned potential and then loosely by DFT, which in a few left the potential's cell as it was.", "The energies of the metals with a U, and of O₂, F₂ and Cl₂, each have a shift that is fitted to measured formation enthalpies.", "The formation energy is relative to double hcp La, Mo's fitted energy and O₂'s fitted energy.", "The gap in r²SCAN+U may be too narrow, but a U on Mo or W can also open a gap in a crystal that is really a metal.", "r²SCAN+U can choose the wrong magnetic order, or give one to a crystal that really has none.", "A U can give moments to a compound with one d electron that really has none, as it does the metal SrVO₃, and VO₂, whose ions really pair."], "caution": "Some of these results are doubtful; see the notes after them.", "structure": {"origin_choice": 2, "cell": {"a": 5.411, "c": 11.665}, "sites": [["La", "4a", 0, 0.25, 0.125], ["Mo", "4b", 0, 0.25, 0.625], ["O", "16f", 0.1552, 0.0019, 0.2963]], "relaxed_in": "r²SCAN+U (U = 2.7 eV on Mo)", "before_relaxation": {"source": "a calculated one from the Alexandria database", "space_group": "I4_1/a", "origin_choice": 2, "cell": {"a": 5.452, "c": 11.778}, "sites": [["La", "4a", 0, 0.25, 0.125], ["Mo", "4b", 0, 0.25, 0.625], ["O", "16f", 0.159, 0.0031, 0.2952]]}}, "values": {"formation_energy_eV_per_atom": -2.852, "energy_above_hull_meV_per_atom": 24, "band_gap_eV": 1.19, "gap_is_direct": false, "least_direct_gap_eV": 1.26, "density_g_per_cm3": 5.81, "volume_Å3_per_atom": 14.23, "magnetic_order": "ferromagnetic", "kind_of_order_is_decided_in_this_method": false, "net_moment_μB_per_formula_unit": 1.0, "dimensions_of_bonding": 3, "is_polar": false, "nearest_neighbours_Å": {"Mo–O": 1.85, "La–O": 2.48}, "neighbours": {"La": "8 O (4 at 2.48 and 4 at 2.55 Å) [LaO₈ triangular dodecahedron]", "Mo": "4 O at 1.85 Å [MoO₄ tetrahedron, angles 104 to 120°]", "O": "1 Mo at 1.85 Å and 2 La at 2.48 and 2.55 Å"}, "shortest_distances_of_other_pairs_Å": {"La–Mo": 3.83, "La–La": 3.98, "Mo–Mo": 3.98}, "lowest_mixture_of_other_formulas": [{"formula": "La2MoO6", "space_group": "I4_1/acd", "share_of_atoms": 0.75, "formation_energy_eV_per_atom": -3.151, "structure_is_from": "the Materials Project"}, {"formula": "MoO2", "space_group": "P4_2/mnm", "share_of_atoms": 0.25, "formation_energy_eV_per_atom": -2.052, "structure_is_from": "the Materials Project"}], "energy_above_that_mixture_meV_per_atom": 24}, "notes_on_the_results": {"notes": ["Another state ties with parallel spins, which are shown by convention.", "In a separate calculation of its elastic constants at 0 K, a strain lowered the structure's energy, so it came out mechanically unstable. These values are for it undistorted.", "Another structure of this formula, one from Alexandria in space group C2/c, lies 14 meV per atom below the crystal. That structure has a formation energy of −2.866 eV per atom and 13.8 Å³ per atom, and is listed with 12 atoms in its primitive cell. On its own mesh of k-points, that structure's gap is 1.0 eV in r²SCAN+U (a full calculation may find another magnetic order, and a gap that differs by about 1 eV).", "The magnetic order is undecided, since the lowest states are too close to rank with confidence.", "The gap depends on the order: in r²SCAN+U and on the same k-points, another state, with opposed spins and no net moment, has a gap that is 0.09 eV wider.", "Occupations of the d shells' natural orbitals, out of 1 for each spin, with U = 2.7 eV on Mo: Mo, majority 0.96, 0.39, 0.37, 0.35 × 2 and minority 0.37, 0.34 × 2, 0.32, 0.24.", "The electrons with a U may settle in several states, and this is the lowest that a search found in this cell.", "The band gap is indirect, from Γ to a point near k = (0, 0, 0.88). Both edges of the gap belong to the majority spin. The least direct gap within one spin lies at Γ. Here k is in the reciprocal axes of the conventional cell."]}, "run_times": {"relaxation_and_ground_state": ["The learned potential PET-MAD, first guess at the structure, which DFT may not use (12 atoms): 12 s on 4 vCPUs (Intel Xeon).", "r²SCAN+U single point, 11 runs (12 atoms): from 7 s (75 k-points, light settings) to 17 s (245 k-points, spin-polarised) on 4 vCPUs, summing to 1.9 min.", "r²SCAN+U single point, 7 runs (spin-polarised): from 8 s (24 atoms, 32 k-points, light settings) to 21 s (24 atoms, 128 k-points) on 16 vCPUs, summing to 83 s.", "r²SCAN+U search for the lowest filling of the orbitals, 2 runs (12 atoms, 16 k-points, spin-polarised, light settings): 7 to 71 s each on 4 vCPUs.", "r²SCAN+U relaxation (12 atoms, 75 k-points, spin-polarised, 4 steps): 8 s on 16 vCPUs (AMD EPYC).", "r²SCAN+U single point with band energies, 3 runs (12 atoms, 256 k-points, spin-polarised): from 8 s (bands at 6 k-points) to 11 s (bands at 81 k-points) on 16 vCPUs (AMD EPYC), summing to 29 s.", "Together these used 46 vCPU-minutes."]}}